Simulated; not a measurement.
{"formula": "CoP2", "space_group": "P2_1/c", "property": "spin–orbit splittings at the band edges", "method": {"name": "r²SCAN with spin–orbit coupling", "program": "dft", "known_error": "In our tests on 11 semiconductors with no atom heavier than tellurium, r²SCAN's split-off energies were typically 5% under the measured ones (in Carrier and Wei, arXiv:cond-mat/0403409), while its gaps are usually too narrow, and its spin splittings have had only one test against measurement (Sakano et al., arXiv:1205.3005)."}, "notes": ["The bands, and so the gap, were made self-consistent with spin–orbit coupling, with no atom moved.", "The crystal has an inversion, which with time reversal keeps every level twofold, so no band's spins are split.", "Coordinates of k are in the reciprocal axes of the conventional cell."], "caution": "The crystal's structure or ground state is in some doubt; see the notes after the results.", "values": {"r²SCAN_gap_without_the_coupling_eV": 0.56, "r²SCAN_gap_with_the_coupling_eV": 0.56, "valence_top_at": "zone-boundary point k = (0.5, 0, 0)", "conduction_bottom_at": "near k = (0.03, 0, 0.22)", "valence_spin_splitting_meV": 0, "valence_spin_splitting_coefficient_α_eV_Å": 0, "conduction_spin_splitting_meV": 0, "conduction_spin_splitting_coefficient_α_eV_Å": 0}, "measured": ["Measured: band gap 0.34 eV (powder, temperature dependence of resistivity)."], "structure": {"cell": {"a": 5.519, "b": 5.523, "c": 5.586, "beta": 114.34}, "sites": [["Co", "4e", 0.2279, 0.0018, 0.2122], ["P", "4e", 0.1605, 0.128, 0.8186], ["P", "4e", 0.3424, 0.6262, 0.1327]], "relaxed_in": "r²SCAN", "starting_structure": "a measured one from the Crystallography Open Database"}, "ground_state": {"method": "r²SCAN", "program": "dft", "energy_above_hull_meV_per_atom": 0, "magnetic_order": "none"}, "notes_on_the_results": {"notes": ["Without the coupling, neither edge is a threefold level that lies clear of the other bands, so no split-off energy is given.", "The remaining notes are on the crystal's structure and ground state.", "Learned potentials relaxed some other structures of this formula and put them higher, and DFT didn't calculate them, so one may still be lower.", "At its size, the gap in r²SCAN is typically 20 to 40% too narrow, by our tests, and can be under half the real one."]}, "run_times": {"this_property": ["r²SCAN+SOC single point with band energies (12 atoms, 90 k-points, with a search for the band edges): 3.3 min on 16 vCPUs (Intel Xeon)."]}}